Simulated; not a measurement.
{"formula": "MnRhGa", "space_group": "P6_3/mmc", "property": "magnetic ground state among collinear orders", "method": {"name": "r²SCAN", "program": "dft", "known_error": "On metals of V to Ni other than oxides and halides in our tests, it told rightly whether a magnet has a net moment or is an antiferromagnet in 82 of 96, made strong magnets' net moments 14% too large on average, and gave moments to 13 of 22 that have no magnetic order. Its competing phases and elements may have used any of our builds. Put on one zero, their energies agreed within 0.13 meV per atom in nine of ten, but about one magnetic run in fifty ended in another state."}, "notes": ["The moments are spins alone, and a site's is that within a sphere whose radius is about 0.4 of its atom's shortest bond.", "The polarisation is averaged over about 0.1 eV.", "Moments that are too large can reverse the polarisation's sign, as they do in iron.", "In our tests r²SCAN made most magnetic metals' net moments too large, a few by over half. A weak moment can be several times too large, and even a large one may not be real.", "r²SCAN's large moments on Mn made several metals' volumes over 5% too large in our tests."], "caution": "Some of these results are doubtful; see the notes after them.", "values": {"magnetic_order": "ferromagnetic", "kind_of_order_is_decided_in_this_method": false, "net_moment_μB_per_formula_unit": 3.87, "magnetisation_T": 1.06, "site_moments_μB": {"Mn": 3.82, "Rh": 0.15, "Ga": -0.07}, "spin_polarisation_at_fermi_level_percent": 3, "list_of_orders": [{"order": "parallel spins", "energy_meV_per_magnetic_atom": 0}, {"order": "spins opposed in half of the Mn–Mn pairs at 2.67 Å and none at 4.29 Å", "energy_meV_per_magnetic_atom": 1.9}, {"order": "spins opposed in all of the Mn–Mn pairs at 2.67 Å and none at 4.29 Å", "energy_meV_per_magnetic_atom": 13.8}, {"order": "spins opposed in all of the Mn–Mn pairs at 2.67 Å and 2/3 at 4.29 Å", "energy_meV_per_magnetic_atom": 17.5}]}, "structure": {"cell": {"a": 4.286, "c": 5.347}, "sites": [["Mn", "2a", 0, 0, 0], ["Rh", "2c", "1/3", "2/3", 0.25], ["Ga", "2d", "1/3", "2/3", 0.75]], "relaxed_in": "r²SCAN", "starting_structure": "a calculated one from the Alexandria database"}, "ground_state": {"method": "r²SCAN", "program": "dft", "energy_above_hull_meV_per_atom": 8}, "notes_on_the_results": {"notes": ["By their coarse meshes of k-points, the list's energies can be several meV off.", "The magnetic order is undecided, since the lowest states are too close to rank with confidence. One of them has opposed spins and no net moment, and the values are for another.", "This is the lowest state found from seven collinear starts. The list's distances and energies, per Mn, are from rougher runs with fewer k-points, on the structure relaxed from parallel spins. With the two compared states relaxed and with the full k-points, the best other state lies 1.0 meV per Mn higher. The list leaves out further states, from +24 up."]}}